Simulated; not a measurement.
{"formula": "Pt6AgAuB2", "space_group": "P6/mmm", "property": "Bader charges", "method": {"name": "r²SCAN, with Bader's analysis of the density", "program": "our DFT code", "known_error": "In our tests on over 100 crystals, our DFT code's and VASP's mean charges of an element differed by 0.01 e in the median, and by about 0.3 e at most, in perchlorates, where our DFT code's match a calculation with all the electrons."}, "notes": ["A Bader charge is not an oxidation state: in a salt it's usually smaller, and in an alloy it also counts how the atoms share the space.", "Our own script averages the atoms' charges, and gives any maximum of the density on a bond between two like atoms of a non-metal or metalloid to those atoms.", "Electrons between the atoms, as in an electride, count as an atom's unless the density has a maximum there.", "The values leave out spin–orbit coupling."], "values": {"mean_charges_e": {"Pt": -0.26, "Ag": 0.44, "Au": 0.04, "B": 0.54}, "mean_basin_volumes_Å3": {"Pt": 17.1, "Ag": 15.3, "Au": 18.1, "B": 5.4}}, "structure": {"cell": {"a": 5.542, "c": 5.512}, "sites": [["Pt", "6i", 0.5, 0, 0.2576], ["Ag", "1a", 0, 0, 0], ["Au", "1b", 0, 0, 0.5], ["B", "2c", "1/3", "2/3", 0]], "relaxed_in": "r²SCAN", "starting_structure": "a calculated one, made by putting other elements into a structure from the Materials Project or the Crystallography Open Database and relaxing it with the learned potential PET-OMat"}, "ground_state": {"method": "r²SCAN", "program": "our DFT code", "energy_above_hull_meV_per_atom": 24, "magnetic_order": "none"}, "run_times": {"this_property": ["Our DFT code, r²SCAN single point with Bader charges (10 atoms, 9×9×9 k-mesh): 29 s on 4 vCPUs (AMD EPYC)."]}}